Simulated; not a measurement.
{"formula": "LaAl4", "space_group": "I4/mmm", "property": "relaxed structure and formation energy", "method": {"name": "r²SCAN", "program": "dft", "known_error": "On alloys and other crystals with few anions or none in our tests, it missed measured formation enthalpies by 0.05 eV per atom and volumes by 1.5% on average. Its competing phases and elements may have used one too. Put on one zero, their energies agreed within 0.13 meV per atom in nine of ten, but about one magnetic run in fifty ended in another state."}, "notes": ["The hull is built from a list of measured and predicted phases of these elements, in the same method. Most of those were relaxed by a learned potential and then loosely by DFT, which in a few left the potential's cell as it was.", "The states at the Fermi level are averaged over about 0.1 eV.", "A label such as Al1 counts that element's sites, in the structure's order.", "The formation energy is relative to double hcp La and fcc Al.", "Our list of phases has no other structure of this formula, so none was compared.", "The relaxed crystal is itself among the listed phases, one from the Materials Project."], "values": {"formation_energy_eV_per_atom": -0.382, "energy_above_hull_meV_per_atom": 5, "cohesive_energy_eV_per_atom": 4.04, "band_gap_eV": 0.0, "states_at_fermi_level_per_eV_per_atom": 0.5, "unenhanced_sommerfeld_coefficient_mJ_per_K2_per_mol_of_atoms": 1.18, "density_g_per_cm3": 3.86, "volume_Å3_per_atom": 21.22, "magnetic_order": "none", "dimensions_of_bonding": 3, "is_polar": false, "nearest_neighbours_Å": {"Al–Al": 2.57, "La–Al": 3.34}, "neighbours": {"La": "16 Al (8 at 3.34 and 8 at 3.54 Å)", "Al1": "8 Al (4 at 2.65 and 4 at 3.09 Å) and 4 La at 3.54 Å [distorted cuboctahedron]", "Al2": "5 Al (1 at 2.57 and 4 at 2.65 Å) and 4 La at 3.34 Å"}, "lowest_mixture_of_other_formulas": [{"formula": "La3Al11", "space_group": "Immm", "share_of_atoms": 0.933, "formation_energy_eV_per_atom": -0.414, "structure_is_from": "the Materials Project"}, {"formula": "Al", "share_of_atoms": 0.067}], "energy_above_that_mixture_meV_per_atom": 5}, "measured": ["Measured: density 4.08 g/cm³ (tetragonal, X-ray density).", "Measured on LaAl4 (phase not stated): formation enthalpy -42.2 kcal/mol (298 K).", "Measured on Al4La (β'): formation enthalpy -176 kJ/mol."], "structure": {"cell": {"a": 4.366, "c": 11.133}, "sites": [["La", "2a", 0, 0, 0], ["Al", "4d", 0, 0.5, 0.25], ["Al", "4e", 0, 0, 0.3846]], "relaxed_in": "r²SCAN", "before_relaxation": {"source": "a calculated one from the Materials Project", "space_group": "Imm2", "cell": {"a": 4.375, "b": 13.117, "c": 11.138}, "sites": [["La", "2a", 0, 0, 0], ["La", "4d", 0, 0.3326, 0.0132], ["Al", "2a", 0, 0, 0.401], ["Al", "2a", 0, 0, 0.6309], ["Al", "2b", 0, 0.5, 0.2615], ["Al", "2b", 0, 0.5, 0.7641], ["Al", "4d", 0, 0.1607, 0.2569], ["Al", "4d", 0, 0.1734, 0.757], ["Al", "4d", 0, 0.3293, 0.3901], ["Al", "4d", 0, 0.3387, 0.6206]]}}, "notes_on_the_results": {"notes": ["DFT reaches this structure both by itself and after a learned potential has taken the relaxation's first steps. No distortion of lower symmetry was looked for, except any that an order of spins or orbitals brings, so the crystal may be unstable against one.", "The crystal's relaxation began in space group Imm2 with 15 atoms in the primitive cell, and ended within 0.03 Å of the higher symmetry of space group I4/mmm.", "No lower state came from starting with parallel or opposed spins."]}, "run_times": {"relaxation_and_ground_state": ["The learned potential PET-MAD, first guess at the structure, which DFT may not use (15 atoms): 13 s on 4 vCPUs (AMD EPYC).", "r²SCAN single point, 12 runs: from 5 s (5 atoms, 288 k-points, light settings) to 39 s (15 atoms, 96 k-points, spin-polarised, light settings) on 4 vCPUs (AMD EPYC), summing to 3.3 min.", "r²SCAN single point, 6 runs (spin-polarised, light settings): from 7 s (10 atoms, 144 k-points) to 24 s (15 atoms, 96 k-points) on 16 vCPUs (AMD EPYC), summing to 86 s.", "r²SCAN relaxation, 3 runs (15 atoms): from 11 s (48 k-points, 4 steps) to 31 s (288 k-points, 5 steps) on 16 vCPUs (AMD EPYC), summing to 62 s.", "r²SCAN relaxation, 2 runs (5 atoms, 5 steps): 10 s (400 k-points) and 11 s (864 k-points) on 4 vCPUs (AMD EPYC).", "r²SCAN single point with band energies (5 atoms, 400 k-points, bands at 184 k-points): 9 s on 4 vCPUs (AMD EPYC).", "Together these used 56 vCPU-minutes."]}}